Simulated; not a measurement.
{"formula": "Ni2PdF8", "space_group": "C2/m", "property": "band gap", "method": {"name": "HSE06, without phonons or spin–orbit coupling", "program": "dft", "known_error": "In our tests on 44 magnetic insulators of 3d metals, HSE06 missed the measured gap, mostly an edge of absorption, by 0.7 eV on average, and was usually too wide."}, "notes": ["Whether the gap is direct is judged in the zone of the magnetic cell, which is twice as large as the crystal's primitive cell and folds its bands.", "Excitations within a partly filled d shell can absorb light far below this gap.", "The remaining notes are on the crystal's structure and ground state.", "r²SCAN+U can choose the wrong magnetic order, or give one to a crystal that really has none."], "structure": {"cell": {"a": 9.162, "b": 6.687, "c": 4.16, "beta": 91.95}, "sites": [["Ni", "4i", 0.3825, 0, 0.2304], ["Pd", "2a", 0, 0, 0], ["F", "4i", 0.1711, 0, 0.2784], ["F", "4i", 0.402, 0, 0.7376], ["F", "8j", 0.1042, 0.2025, 0.7701]], "relaxed_in": "r²SCAN+U (U = 2.4 eV on Ni)", "starting_structure": "a calculated one from the Alexandria database"}, "values": {"band_gap_eV": 3.15, "gap_type": "indirect, but nearly direct", "least_direct_gap_eV": 3.17, "sizes_of_the_largest_moments_within_atomic_spheres_μB": {"Ni": 1.74}}, "ground_state": {"method": "r²SCAN+U", "program": "dft", "energy_above_hull_meV_per_atom": 69, "band_gap_eV": 1.98, "magnetic_order": "antiferromagnetic"}, "run_times": {"this_property": ["HSE06 single point with band energies (22 atoms, 30 k-points, bands at 7 k-points, spin-polarised): 99 s on 16 vCPUs (AMD EPYC)."]}}